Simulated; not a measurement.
{"formula": "Mn2FeReO6", "space_group": "P2_1/c", "property": "magnetic ordering temperature, exchange couplings and magnons", "method": {"name": "r²SCAN linear response, with a classical Monte Carlo", "program": "The DFT code and UppASD 6.0.2", "known_error": "On insulators it came within a fifth of the measured ordering temperature for 10 of 16 in our first test, but within a quarter for only 3 of 11 in a second, where it gave 0.5 to 5 times the measured one."}, "notes": ["These values belong to the calculated collinear order, which may well not be the real one, and another order would have others.", "The spins are turned slightly, with all the electrons free to relax, and the energy is mapped on E = −Σ J e·e over pairs of unit vectors, so a positive J favours parallel spins.", "The response is on a k-mesh of 450 points, with 212 empty bands and a smearing of 0.1 eV.", "The response leaves out the U with which the crystal was relaxed.", "The Curie–Weiss temperature is much rougher than an ordering temperature, and can have the wrong sign where couplings compete.", "The values leave out spin–orbit coupling.", "The remaining notes are on the crystal's structure and ground state.", "The magnetic orders were compared without spin–orbit coupling, which is strong on Re, and can change which is lowest.", "r²SCAN+U can choose the wrong magnetic order, or give one to a crystal that really has none."], "caution": "Some of these results are doubtful; see the notes after them.", "values": {"neel_temperature_K": null}, "structure": {"cell": {"a": 5.214, "b": 5.349, "c": 9.351, "beta": 124.26}, "sites": [["Mn", "4e", 0.2373, 0.0487, 0.7462], ["Fe", "2a", 0, 0, 0], ["Re", "2d", 0.5, 0, 0.5], ["O", "4e", 0.1315, 0.1819, 0.4417], ["O", "4e", 0.2546, 0.7023, 0.4246], ["O", "4e", 0.3936, 0.0712, 0.2705]], "relaxed_in": "r²SCAN+U (U = 1.7 eV on Mn and 2.5 eV on Fe)", "starting_structure": "a calculated one from the Materials Project"}, "ground_state": {"method": "r²SCAN+U", "program": "dft", "energy_above_hull_meV_per_atom": 58, "magnetic_order": "antiferromagnetic"}, "notes_on_the_results": {"notes": ["Since this calculation closes the gap, none of the figures below is given as a value.", "In this calculation it is a metal, although the ground state has a gap, so what follows are a metal's couplings and may be far from the insulator's. Its spins are Mn 4.83 and Fe 2.68 μB, with what they induce around them. The moment on Re (0.60 μB) counts as induced, and not as a spin.", "The chief couplings in meV, each with the first atom's number of such neighbours and how their spins lie: Mn–Fe −5.0 (1 at 3.07 Å, opposed), +3.0 (1 at 3.25 Å, parallel), +1.1 (1 at 3.30 Å, parallel), −14.8 (1 at 3.50 Å, opposed); Mn–Mn −2.8 (2 at 3.67 Å, opposed), −5.7 (2 at 3.80 Å, opposed); Fe–Fe +15.1 (2 at 5.21 Å, parallel), +15.6 (2 at 5.36 Å, parallel), +7.1 (4 at 5.36 Å, opposed), +9.3 (4 at 5.39 Å, opposed). They are chosen by strength, number and nearness, and the strongest left out is Fe–Fe +5.1 (4 at 7.47 Å, parallel).", "All of one atom's couplings add up to: Mn +60.3, Fe +88.9 meV. In such a sum each counts as positive where it favours this order. The model fades them out between 7 and 14 Å, and each sum is of the faded ones, though the chief couplings are given whole. Couplings that aren't listed change these sums markedly. In the model, parallel spins lie 32 meV per spin above this order, with the structure held.", "Cooled in UppASD, the model ends in a spiral or canted state, 4.8 meV per spin below this order. That gain is 12.0% of the cooled state's energy. In that state the Fe–Fe pairs at 5.36 Å that are opposed in this order have a mean cosine of +0.43, and the Fe–Fe pairs at 5.39 Å that are opposed in this order have a mean cosine of +0.43.", "In a classical Monte Carlo (UppASD) the cooled state orders at 414 K, against 576 K in mean field. That state isn't the collinear order that was calculated. Couplings from small turns may not hold so far from the calculated order, so they suggest only that turning some spins would lower it. The Curie–Weiss temperature is −108 K.", "The remaining notes are on the crystal's structure and ground state.", "The crystal has moments on Re, which has no U, and in our tests on such compounds so narrow a gap in r²SCAN+U was typically a seventh of HSE06's."]}, "run_times": {"this_property": ["r²SCAN single point (20 atoms, 72 k-points, spin-polarised, light settings): 20 s on 16 vCPUs (AMD EPYC).", "r²SCAN single point with exchange couplings (20 atoms, 450 k-points, spin-polarised): 2.1 h on 32 vCPUs (AMD EPYC).", "UppASD, classical Heisenberg Monte Carlo temperature scan with the model's ground state (6 spins and 932 couplings per cell, supercells of some thousands of spins): 41 s on 16 vCPUs (AMD EPYC).", "Together these used 66 vCPU-hours."]}}